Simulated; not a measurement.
{"formula": "Nb2AlC", "space_group": "P6_3/mmc", "property": "relaxed structure and ground state", "method": {"name": "LDA", "program": "dft", "in_general": "The crystal is relaxed with density functional theory in a plane-wave PAW code, using LDA, the local density approximation, with spin. DFT starts from a learned potential's guess (PET-MAD or PET-OMat) where that lies near the starting structure, and from the starting structure too where the guess goes far. A few collinear magnetic orders are tried wherever a moment survives, and the relaxation keeps the starting symmetry unless such an order lowers it. All this is at 0 K, for perfectly ordered crystals, without zero-point energy, spin–orbit coupling, a Hubbard U or long-range dispersion forces.", "caveats": ["Its PAW files were made for PBE, and in tests two programs' LDA formation energies typically differed by 0.01 eV per atom, and by 0.02 in oxides."]}, "structure": {"cell": {"a": 3.077, "c": 13.738}, "sites": [["Nb", "4f", "1/3", "2/3", 0.5891], ["Al", "2c", "1/3", "2/3", 0.25], ["C", "2a", 0, 0, 0]], "relaxed_in": "LDA", "starting_structure": "a calculated one from the Materials Project", "before_relaxation": {"space_group": "P6_3/mmc", "cell": {"a": 3.123, "c": 13.938}, "sites": [["Nb", "4f", "1/3", "2/3", 0.5897], ["Al", "2c", "1/3", "2/3", 0.25], ["C", "2a", 0, 0, 0]]}}, "values": {"volume_Å3_per_atom": 14.08, "density_g_per_cm3": 6.63, "formation_energy_eV_per_atom": -0.579, "band_gap_eV": 0.0, "magnetic_order": "none"}, "notes_on_the_results": {"notes": ["Relaxed Nb₂AlC: space group P6_3/mmc, 8 atoms in the primitive cell, 14.08 Å³ per atom, 6.63 g/cm³", "Neighbours: Nb has 3 C at 2.16 Å, 3 Al at 2.84 Å and 9 Nb (3 at 3.02 and 6 at 3.08 Å). Al has 6 Nb at 2.84 Å and 6 Al at 3.08 Å [anticuboctahedron]. C has 6 Nb at 2.16 Å [CNb₆ octahedron].", "Formation energy: −0.579 eV per atom, from bcc Nb (space group Im-3m), fcc Al (space group Fm-3m) and graphite (space group P6_3/mmc).", "Magnetism: no moments. No lower state came from starting with parallel spins.", "Band gap (LDA): none, so it is a metal. The density of states at the Fermi level, averaged over about 0.1 eV, is 0.42 per eV per atom."]}, "run_times": {"this_calculation": ["LDA single point, 5 runs (8 atoms): from 7 s (128 k-points, spin-polarised) to 18 s (432 k-points, spin-polarised, light settings) on 4 vCPUs (Intel Xeon), summing to 60 s.", "LDA relaxation, 2 runs (8 atoms): 14 s (432 k-points, 5 steps) and 35 s (1,024 k-points, 4 steps) on 4 vCPUs (Intel Xeon).", "LDA single point with band energies (8 atoms, 507 k-points, bands at 164 k-points): 25 s on 4 vCPUs (Intel Xeon).", "Together these used 8.9 vCPU-minutes."]}}